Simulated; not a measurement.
{"formula": "NbSeSBr2", "space_group": "P-1", "property": "electric field gradients and quadrupole couplings", "method": {"name": "r²SCAN+rVV10", "program": "dft", "known_error": "In our tests on 74 crystals, 83 quadrupole couplings of various elements lay typically 10% from the measured ones, and within 25% four times in five, though small ones can be far off."}, "notes": ["The gradients are for atoms at rest. Vzz is the tensor's principal value of largest size. A coupling is the size of eQVzz/h, for the isotope's tabulated quadrupole moment Q (Stone, IAEA, INDC(NDS)-0833, 2021). A site's number counts its element's sites in the structure's order.", "The remaining notes are on the crystal's structure and ground state.", "The gap in r²SCAN+rVV10 is typically 20 to 30% too narrow, by our tests."], "caution": "Some of these results are doubtful; see the notes after them.", "values": {"sites": {"Nb": {"Vzz_1e21_V_per_m2": 7.85, "asymmetry": 0.17, "isotope": "93Nb", "quadrupole_coupling_size_MHz": 60.7, "highest_NQR_line_MHz": 10.1}, "Se": {"Vzz_1e21_V_per_m2": 42.5, "asymmetry": 0.26}, "S": {"Vzz_1e21_V_per_m2": 18.2, "asymmetry": 0.13, "isotope": "33S", "quadrupole_coupling_size_MHz": 30.5, "highest_NQR_line_MHz": 15.3}, "Br1": {"Vzz_1e21_V_per_m2": -26.4, "asymmetry": 0.77, "Vzz_axis": "at 88° to its shortest bond (to Nb)", "isotope": "79Br", "quadrupole_coupling_size_MHz": 197, "highest_NQR_line_MHz": 108}, "Br2": {"Vzz_1e21_V_per_m2": -25.5, "asymmetry": 0.85, "Vzz_axis": "at 88° to its shortest bond (to Nb)", "isotope": "79Br", "quadrupole_coupling_size_MHz": 190, "highest_NQR_line_MHz": 106}}}, "structure": {"cell": {"a": 6.636, "b": 6.645, "c": 7.441, "alpha": 90.67, "beta": 112.4, "gamma": 120.12}, "sites": [["Nb", "2i", 0.1263, 0.3762, 0.0005], ["Se", "2i", 0.1612, 0.5709, 0.329], ["S", "2i", 0.2087, 0.7425, 0.8785], ["Br", "2i", 0.2417, 0.0882, 0.23], ["Br", "2i", 0.346, 0.3184, 0.7701]], "relaxed_in": "r²SCAN+rVV10", "starting_structure": "a calculated one, made by putting other elements into a structure from the Materials Project or the Crystallography Open Database and relaxing it with the learned potential PET-OMat"}, "ground_state": {"method": "r²SCAN+rVV10", "program": "dft", "energy_above_hull_meV_per_atom": 2, "magnetic_order": "none"}, "notes_on_the_results": {"notes": ["By Löwdin's projections, Br1's p orbital along the axis of Vzz holds 1.93 electrons, and the two across it 1.71 each on average; Br2's p orbital along the axis of Vzz holds 1.92 electrons, and the two across it 1.71 each on average. These counts move charge from anions to cations, so they compare only between sites with like neighbours, and to about 0.03 electron. In our tests such counts followed large changes of a gradient, but not always those of about 10%.", "Where the asymmetry is near 1, Vzz's sign and axis say little."]}, "run_times": {"this_property": ["r²SCAN+rVV10 single point with electric field gradients (10 atoms, 180 k-points): 10 s on 16 vCPUs (AMD EPYC).", "r²SCAN+rVV10 single point (10 atoms, 180 k-points): 17 s on 16 vCPUs (AMD EPYC).", "Together these used 7.2 vCPU-minutes."]}}